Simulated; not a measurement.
{"formula": "La2Pd4GaSn", "space_group": "P-3m1", "property": "a calculation that gave no result", "of": {"calculation": "a search for hops corrected by DFT", "settings": {"ion": "Pd", "by": "interstitial", "directions": 1}}, "method": {"name": "a search for hops corrected by DFT, for the crystal as relaxed in r²SCAN", "program": "UPET 0.3.1, and the DFT code"}, "structure": {"cell": {"a": 4.553, "c": 9.538}, "sites": [["La", "2d", "1/3", "2/3", 0.2459], ["Pd", "2d", "1/3", "2/3", 0.5778], ["Pd", "2d", "1/3", "2/3", 0.9342], ["Ga", "1a", 0, 0, 0], ["Sn", "1b", 0, 0, 0.5]], "relaxed_in": "r²SCAN", "starting_structure": "a calculated one from the Open Quantum Materials Database"}, "ground_state": {"method": "r²SCAN", "program": "dft", "energy_above_hull_meV_per_atom": 48, "magnetic_order": "none"}, "notes_on_the_results": {"notes": ["No barrier is given for interstitial Pd, since one candidate hop's saddle wasn't reached or wasn't sought, and the learned potential's rough energy halfway along it, 0.49 eV in this supercell, leaves open that this hop gives a lower path, once 0.23 eV is allowed for that energy's error. The search ran in the learned potential PET-MAD, in a supercell of 72 atoms that repeats every 12.4 Å, with the crystal's lattice held. The interstitial is neutral, since the crystal is a metal. As the potential relaxes it in this supercell, without DFT, the interstitial is at (0.00, 0.00, 0.24), with 1 Ga at 2.50 Å, 1 Sn at 2.69 Å and 3 La at 2.86 Å. Energies are counted from the interstitial's lowest form, and the potential's values, in the same supercell, are in brackets. Those values, all of the potential's other figures below and the lengths of the hops come from structures that the potential relaxed and DFT didn't. The hop calculated in r²SCAN is one in which 2 atoms move, but not in step, by 3.14 and 3.14 Å, with its saddle at 0.93 eV (1.29). The potential's own energies, on structures that it relaxed and DFT didn't, give 1.29 eV in this supercell. Taken as they stand, DFT's give a path in the ab plane at 0.93 eV. That figure is at best an upper limit, and doesn't count as a value. In the supercell the potential has 1.29 eV for the saddle that limits its own easiest path, and on the same structures, with no atom moved, a second potential, PET-OMat, has 1.33 eV."]}, "run_times": {"this_calculation": ["The learned potential PET-MAD, relaxations and nudged elastic bands for an interstitial's hops, then single points of the smaller cell in PET-OMat (73 atoms, at least 10 paths, minima and saddles relaxed again with 289 atoms): 4.6 h on 16 vCPUs (AMD EPYC).", "The learned potential PET-MAD, finite-difference Hessian to precondition DFT's steps, 2 runs (73 atoms): 84 to 85 s each on 4 vCPUs (AMD EPYC).", "r²SCAN single point, 4 runs (73 atoms, 50 k-points): 2.3 to 9.4 min each on 16 vCPUs (Intel Xeon), summing to 25 min.", "Together these used 80 vCPU-hours."]}}